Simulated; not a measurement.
{"series": "A molecule breaks one of a surface atom's bonds (the proton's relay: none; the surface: diamond(100)-(2×1), with one H on each dimer atom; the site: 1; the bond: to *C (a back bond); the atom's end groups: H; the atom's bonds to the solid: 3)", "what_changes": "the etchant", "about": "These values are gathered from the members' own records, and the series may have further members that aren't given here. A pair of members is compared in the methods that have both. The methods disagree on it if two put it in opposite orders, each by more than any stated margin, and it's otherwise too close to tell if one is within that margin. Signs are counted likewise. A percentage is null where the mean size is within the margin. Agreement between methods doesn't show that they're right.", "quantities": [{"quantity": "the barrier from the lowest earlier minimum on the surface to the saddle, in eV", "methods_and_checks": ["Plane-wave PAW DFT on slabs in VASP 6.6.1, with no zero-point terms. A learned potential proposed the structures, r²SCAN+rVV10 converged them, and any other method is a single point on those. Where 17 saddles from the same search were set against experiments, mostly for small molecules on silicon and metals, r²SCAN+rVV10's energy from the gas was off by 0.38 eV on average (70% of their mean size), and too low in 16. Against seven measured activation energies of eliminations from silanes, halodisilanes and germanes in the gas, r²SCAN+rVV10 with zero-point terms was off by 0.18 eV on average (8%), and missed our mark on the changes between like reactions (0.28 eV off, or about 100% of their mean size). On those molecules ωB97M-V (7%) and CCSD(T) (5%) met our marks. The highest step of one atom's removal didn't predict the measured activation energies of eight whole etches of Si and SiO₂, and missed our mark. Three of those, all by halogens or their atoms, had a stage for which no path to a stable product was found, and the other five were off by 0.8 eV on average (about 80%). These checks, and any counts of repeated searches, are from calculations in our DFT code, another code. The quickest 26 of 28 steps that were searched afresh in both codes had the same sort of outcome, though in one a search found only a part of the path. Their r²SCAN+rVV10 barriers and other energies differed by a mean 0.018 eV (under 2%), and by at most 0.05 eV but for two reaction energies (0.13 and 0.28 eV), whose searches probably found different products. The other 2 weren't compared. RPBE has no dispersion term, so can put a state that dispersion binds, as it does a large adsorbed molecule, far too high. The methods' agreement is therefore also counted without it. A value “on a cluster” is a hybrid's on the slab, corrected to the named method on a cluster that is cut from it, and so isn't independent of that hybrid's."], "members": [{"member": "HCl", "r²SCAN+rVV10": 3.89, "CCSD(T) on a cluster": 4.28, "HSE06-D3(BJ)": 4.09, "rev-vdW-DF2": 3.8, "RPBE": 4.2, "ωB97M-V on a cluster": 4.26}, {"member": "HF", "r²SCAN+rVV10": 4.37, "CCSD(T) on a cluster": 4.87, "HSE06-D3(BJ)": 4.67, "rev-vdW-DF2": 4.23, "RPBE": 4.51, "ωB97M-V on a cluster": 4.75}, {"member": "H₂O", "r²SCAN+rVV10": 5.11, "CCSD(T) on a cluster": 5.56, "HSE06-D3(BJ)": 5.44, "rev-vdW-DF2": 4.93, "RPBE": 5.27, "ωB97M-V on a cluster": 5.6}], "agreement": {"margin": 0.03, "all methods but CCSD(T) on a cluster and RPBE and ωB97M-V on a cluster": {"on_each_member's_sign": {"agree": 3, "disagree": 0}, "on_each_pair's_order": {"agree": 3, "disagree": 0}}, "all methods": {"on_each_member's_sign": {"agree": 3, "disagree": 0}, "on_each_pair's_order": {"agree": 3, "disagree": 0}}, "HSE06-D3(BJ) against r²SCAN+rVV10": {"on_each_member's_sign": {"agree": 3, "disagree": 0}, "on_each_pair's_order": {"agree": 3, "disagree": 0}, "mean_difference": 0.277, "mean_absolute_difference_as_percent_of_the_mean_size": 6.2, "mean_absolute_difference_in_changes_between_members_as_percent_of_their_mean_size": 10.7}, "rev-vdW-DF2 against r²SCAN+rVV10": {"on_each_member's_sign": {"agree": 3, "disagree": 0}, "on_each_pair's_order": {"agree": 3, "disagree": 0}, "mean_difference": -0.137, "mean_absolute_difference_as_percent_of_the_mean_size": 3.1, "mean_absolute_difference_in_changes_between_members_as_percent_of_their_mean_size": 7.4}, "CCSD(T) on a cluster against r²SCAN+rVV10": {"on_each_member's_sign": {"agree": 3, "disagree": 0}, "on_each_pair's_order": {"agree": 3, "disagree": 0}, "mean_difference": 0.447, "mean_absolute_difference_as_percent_of_the_mean_size": 10.0, "mean_absolute_difference_in_changes_between_members_as_percent_of_their_mean_size": 9.0}, "RPBE against r²SCAN+rVV10": {"on_each_member's_sign": {"agree": 3, "disagree": 0}, "on_each_pair's_order": {"agree": 3, "disagree": 0}, "mean_difference": 0.203, "mean_absolute_difference_as_percent_of_the_mean_size": 4.6, "mean_absolute_difference_in_changes_between_members_as_percent_of_their_mean_size": 13.9}, "ωB97M-V on a cluster against r²SCAN+rVV10": {"on_each_member's_sign": {"agree": 3, "disagree": 0}, "on_each_pair's_order": {"agree": 3, "disagree": 0}, "mean_difference": 0.413, "mean_absolute_difference_as_percent_of_the_mean_size": 9.3, "mean_absolute_difference_in_changes_between_members_as_percent_of_their_mean_size": 9.8}}}, {"quantity": "the largest rise on the whole way from the reactants to the products, any desorption included, in eV", "methods_and_checks": ["Plane-wave PAW DFT on slabs in VASP 6.6.1, with no zero-point terms. A learned potential proposed the structures, r²SCAN+rVV10 converged them, and any other method is a single point on those. Where 17 saddles from the same search were set against experiments, mostly for small molecules on silicon and metals, r²SCAN+rVV10's energy from the gas was off by 0.38 eV on average (70% of their mean size), and too low in 16. Against seven measured activation energies of eliminations from silanes, halodisilanes and germanes in the gas, r²SCAN+rVV10 with zero-point terms was off by 0.18 eV on average (8%), and missed our mark on the changes between like reactions (0.28 eV off, or about 100% of their mean size). On those molecules ωB97M-V (7%) and CCSD(T) (5%) met our marks. The highest step of one atom's removal didn't predict the measured activation energies of eight whole etches of Si and SiO₂, and missed our mark. Three of those, all by halogens or their atoms, had a stage for which no path to a stable product was found, and the other five were off by 0.8 eV on average (about 80%). These checks, and any counts of repeated searches, are from calculations in our DFT code, another code. The quickest 26 of 28 steps that were searched afresh in both codes had the same sort of outcome, though in one a search found only a part of the path. Their r²SCAN+rVV10 barriers and other energies differed by a mean 0.018 eV (under 2%), and by at most 0.05 eV but for two reaction energies (0.13 and 0.28 eV), whose searches probably found different products. The other 2 weren't compared. RPBE has no dispersion term, so can put a state that dispersion binds, as it does a large adsorbed molecule, far too high. The methods' agreement is therefore also counted without it. A value “on a cluster” is a hybrid's on the slab, corrected to the named method on a cluster that is cut from it, and so isn't independent of that hybrid's."], "members": [{"member": "HCl", "r²SCAN+rVV10": 3.89, "CCSD(T) on a cluster": 4.28, "HSE06-D3(BJ)": 4.09, "rev-vdW-DF2": 3.8, "RPBE": 4.27, "ωB97M-V on a cluster": 4.26}, {"member": "HF", "r²SCAN+rVV10": 4.37, "CCSD(T) on a cluster": 4.87, "HSE06-D3(BJ)": 4.67, "rev-vdW-DF2": 4.23, "RPBE": 4.57, "ωB97M-V on a cluster": 4.75}, {"member": "H₂O", "r²SCAN+rVV10": 5.11, "CCSD(T) on a cluster": 5.56, "HSE06-D3(BJ)": 5.44, "rev-vdW-DF2": 4.93, "RPBE": 5.33, "ωB97M-V on a cluster": 5.6}], "agreement": {"margin": 0.03, "all methods but CCSD(T) on a cluster and RPBE and ωB97M-V on a cluster": {"on_each_member's_sign": {"agree": 3, "disagree": 0}, "on_each_pair's_order": {"agree": 3, "disagree": 0}}, "all methods": {"on_each_member's_sign": {"agree": 3, "disagree": 0}, "on_each_pair's_order": {"agree": 3, "disagree": 0}}, "HSE06-D3(BJ) against r²SCAN+rVV10": {"on_each_member's_sign": {"agree": 3, "disagree": 0}, "on_each_pair's_order": {"agree": 3, "disagree": 0}, "mean_difference": 0.277, "mean_absolute_difference_as_percent_of_the_mean_size": 6.2, "mean_absolute_difference_in_changes_between_members_as_percent_of_their_mean_size": 10.7}, "rev-vdW-DF2 against r²SCAN+rVV10": {"on_each_member's_sign": {"agree": 3, "disagree": 0}, "on_each_pair's_order": {"agree": 3, "disagree": 0}, "mean_difference": -0.137, "mean_absolute_difference_as_percent_of_the_mean_size": 3.1, "mean_absolute_difference_in_changes_between_members_as_percent_of_their_mean_size": 7.4}, "CCSD(T) on a cluster against r²SCAN+rVV10": {"on_each_member's_sign": {"agree": 3, "disagree": 0}, "on_each_pair's_order": {"agree": 3, "disagree": 0}, "mean_difference": 0.447, "mean_absolute_difference_as_percent_of_the_mean_size": 10.0, "mean_absolute_difference_in_changes_between_members_as_percent_of_their_mean_size": 9.0}, "RPBE against r²SCAN+rVV10": {"on_each_member's_sign": {"agree": 3, "disagree": 0}, "on_each_pair's_order": {"agree": 3, "disagree": 0}, "mean_difference": 0.267, "mean_absolute_difference_as_percent_of_the_mean_size": 6.0, "mean_absolute_difference_in_changes_between_members_as_percent_of_their_mean_size": 14.8}, "ωB97M-V on a cluster against r²SCAN+rVV10": {"on_each_member's_sign": {"agree": 3, "disagree": 0}, "on_each_pair's_order": {"agree": 3, "disagree": 0}, "mean_difference": 0.413, "mean_absolute_difference_as_percent_of_the_mean_size": 9.3, "mean_absolute_difference_in_changes_between_members_as_percent_of_their_mean_size": 9.8}}}, {"quantity": "the saddle's energy from the gas, in eV", "methods_and_checks": ["Plane-wave PAW DFT on slabs in VASP 6.6.1, with no zero-point terms. A learned potential proposed the structures, r²SCAN+rVV10 converged them, and any other method is a single point on those. Where 17 saddles from the same search were set against experiments, mostly for small molecules on silicon and metals, r²SCAN+rVV10's energy from the gas was off by 0.38 eV on average (70% of their mean size), and too low in 16. Against seven measured activation energies of eliminations from silanes, halodisilanes and germanes in the gas, r²SCAN+rVV10 with zero-point terms was off by 0.18 eV on average (8%), and missed our mark on the changes between like reactions (0.28 eV off, or about 100% of their mean size). On those molecules ωB97M-V (7%) and CCSD(T) (5%) met our marks. The highest step of one atom's removal didn't predict the measured activation energies of eight whole etches of Si and SiO₂, and missed our mark. Three of those, all by halogens or their atoms, had a stage for which no path to a stable product was found, and the other five were off by 0.8 eV on average (about 80%). These checks, and any counts of repeated searches, are from calculations in our DFT code, another code. The quickest 26 of 28 steps that were searched afresh in both codes had the same sort of outcome, though in one a search found only a part of the path. Their r²SCAN+rVV10 barriers and other energies differed by a mean 0.018 eV (under 2%), and by at most 0.05 eV but for two reaction energies (0.13 and 0.28 eV), whose searches probably found different products. The other 2 weren't compared. RPBE has no dispersion term, so can put a state that dispersion binds, as it does a large adsorbed molecule, far too high. The methods' agreement is therefore also counted without it. A value “on a cluster” is a hybrid's on the slab, corrected to the named method on a cluster that is cut from it, and so isn't independent of that hybrid's."], "members": [{"member": "HCl", "r²SCAN+rVV10": 3.75, "CCSD(T) on a cluster": 4.14, "HSE06-D3(BJ)": 3.93, "rev-vdW-DF2": 3.67, "RPBE": 4.27, "ωB97M-V on a cluster": 4.13}, {"member": "HF", "r²SCAN+rVV10": 4.23, "CCSD(T) on a cluster": 4.79, "HSE06-D3(BJ)": 4.56, "rev-vdW-DF2": 4.13, "RPBE": 4.57, "ωB97M-V on a cluster": 4.65}, {"member": "H₂O", "r²SCAN+rVV10": 4.97, "CCSD(T) on a cluster": 5.46, "HSE06-D3(BJ)": 5.33, "rev-vdW-DF2": 4.83, "RPBE": 5.33, "ωB97M-V on a cluster": 5.5}], "agreement": {"margin": 0.03, "all methods but CCSD(T) on a cluster and RPBE and ωB97M-V on a cluster": {"on_each_member's_sign": {"agree": 3, "disagree": 0}, "on_each_pair's_order": {"agree": 3, "disagree": 0}}, "all methods": {"on_each_member's_sign": {"agree": 3, "disagree": 0}, "on_each_pair's_order": {"agree": 3, "disagree": 0}}, "HSE06-D3(BJ) against r²SCAN+rVV10": {"on_each_member's_sign": {"agree": 3, "disagree": 0}, "on_each_pair's_order": {"agree": 3, "disagree": 0}, "mean_difference": 0.29, "mean_absolute_difference_as_percent_of_the_mean_size": 6.7, "mean_absolute_difference_in_changes_between_members_as_percent_of_their_mean_size": 14.8}, "rev-vdW-DF2 against r²SCAN+rVV10": {"on_each_member's_sign": {"agree": 3, "disagree": 0}, "on_each_pair's_order": {"agree": 3, "disagree": 0}, "mean_difference": -0.107, "mean_absolute_difference_as_percent_of_the_mean_size": 2.5, "mean_absolute_difference_in_changes_between_members_as_percent_of_their_mean_size": 4.9}, "CCSD(T) on a cluster against r²SCAN+rVV10": {"on_each_member's_sign": {"agree": 3, "disagree": 0}, "on_each_pair's_order": {"agree": 3, "disagree": 0}, "mean_difference": 0.48, "mean_absolute_difference_as_percent_of_the_mean_size": 11.1, "mean_absolute_difference_in_changes_between_members_as_percent_of_their_mean_size": 13.9}, "RPBE against r²SCAN+rVV10": {"on_each_member's_sign": {"agree": 3, "disagree": 0}, "on_each_pair's_order": {"agree": 3, "disagree": 0}, "mean_difference": 0.407, "mean_absolute_difference_as_percent_of_the_mean_size": 9.4, "mean_absolute_difference_in_changes_between_members_as_percent_of_their_mean_size": 14.8}, "ωB97M-V on a cluster against r²SCAN+rVV10": {"on_each_member's_sign": {"agree": 3, "disagree": 0}, "on_each_pair's_order": {"agree": 3, "disagree": 0}, "mean_difference": 0.443, "mean_absolute_difference_as_percent_of_the_mean_size": 10.3, "mean_absolute_difference_in_changes_between_members_as_percent_of_their_mean_size": 12.3}}}, {"quantity": "the adsorption energy, in eV", "methods_and_checks": ["Plane-wave PAW DFT on slabs in VASP 6.6.1, with no zero-point terms. A learned potential proposed the structures, r²SCAN+rVV10 converged them, and any other method is a single point on those. Where 17 saddles from the same search were set against experiments, mostly for small molecules on silicon and metals, r²SCAN+rVV10's energy from the gas was off by 0.38 eV on average (70% of their mean size), and too low in 16. Against seven measured activation energies of eliminations from silanes, halodisilanes and germanes in the gas, r²SCAN+rVV10 with zero-point terms was off by 0.18 eV on average (8%), and missed our mark on the changes between like reactions (0.28 eV off, or about 100% of their mean size). On those molecules ωB97M-V (7%) and CCSD(T) (5%) met our marks. The highest step of one atom's removal didn't predict the measured activation energies of eight whole etches of Si and SiO₂, and missed our mark. Three of those, all by halogens or their atoms, had a stage for which no path to a stable product was found, and the other five were off by 0.8 eV on average (about 80%). These checks, and any counts of repeated searches, are from calculations in our DFT code, another code. The quickest 26 of 28 steps that were searched afresh in both codes had the same sort of outcome, though in one a search found only a part of the path. Their r²SCAN+rVV10 barriers and other energies differed by a mean 0.018 eV (under 2%), and by at most 0.05 eV but for two reaction energies (0.13 and 0.28 eV), whose searches probably found different products. The other 2 weren't compared. RPBE has no dispersion term, so can put a state that dispersion binds, as it does a large adsorbed molecule, far too high. The methods' agreement is therefore also counted without it. A value “on a cluster” is a hybrid's on the slab, corrected to the named method on a cluster that is cut from it, and so isn't independent of that hybrid's."], "members": [{"member": "HCl", "r²SCAN+rVV10": -0.15, "CCSD(T) on a cluster": -0.14, "HSE06-D3(BJ)": -0.15, "rev-vdW-DF2": -0.13, "RPBE": 0.07, "ωB97M-V on a cluster": -0.13}, {"member": "HF", "r²SCAN+rVV10": -0.14, "CCSD(T) on a cluster": -0.08, "HSE06-D3(BJ)": -0.1, "rev-vdW-DF2": -0.1, "RPBE": 0.06, "ωB97M-V on a cluster": -0.09}, {"member": "H₂O", "r²SCAN+rVV10": -0.14, "CCSD(T) on a cluster": -0.1, "HSE06-D3(BJ)": -0.11, "rev-vdW-DF2": -0.11, "RPBE": 0.06, "ωB97M-V on a cluster": -0.1}], "agreement": {"margin": 0.03, "all methods but CCSD(T) on a cluster and RPBE and ωB97M-V on a cluster": {"on_each_member's_sign": {"agree": 3, "disagree": 0}, "on_each_pair's_order": {"agree": 0, "disagree": 0, "too_close_to_tell": 3}}, "all methods": {"on_each_member's_sign": {"agree": 0, "disagree": 3}, "on_each_pair's_order": {"agree": 0, "disagree": 0, "too_close_to_tell": 3}}, "HSE06-D3(BJ) against r²SCAN+rVV10": {"on_each_member's_sign": {"agree": 3, "disagree": 0}, "on_each_pair's_order": {"agree": 0, "disagree": 0, "too_close_to_tell": 3}, "mean_difference": 0.0233, "mean_absolute_difference_as_percent_of_the_mean_size": 16.3, "mean_absolute_difference_in_changes_between_members_as_percent_of_their_mean_size": null}, "rev-vdW-DF2 against r²SCAN+rVV10": {"on_each_member's_sign": {"agree": 3, "disagree": 0}, "on_each_pair's_order": {"agree": 0, "disagree": 0, "too_close_to_tell": 3}, "mean_difference": 0.03, "mean_absolute_difference_as_percent_of_the_mean_size": 20.9, "mean_absolute_difference_in_changes_between_members_as_percent_of_their_mean_size": null}, "CCSD(T) on a cluster against r²SCAN+rVV10": {"on_each_member's_sign": {"agree": 3, "disagree": 0}, "on_each_pair's_order": {"agree": 0, "disagree": 0, "too_close_to_tell": 3}, "mean_difference": 0.0367, "mean_absolute_difference_as_percent_of_the_mean_size": 25.6, "mean_absolute_difference_in_changes_between_members_as_percent_of_their_mean_size": null}, "RPBE against r²SCAN+rVV10": {"on_each_member's_sign": {"agree": 0, "disagree": 3}, "on_each_pair's_order": {"agree": 0, "disagree": 0, "too_close_to_tell": 3}, "mean_difference": 0.207, "mean_absolute_difference_as_percent_of_the_mean_size": 144.2, "mean_absolute_difference_in_changes_between_members_as_percent_of_their_mean_size": null}, "ωB97M-V on a cluster against r²SCAN+rVV10": {"on_each_member's_sign": {"agree": 3, "disagree": 0}, "on_each_pair's_order": {"agree": 0, "disagree": 0, "too_close_to_tell": 3}, "mean_difference": 0.0367, "mean_absolute_difference_as_percent_of_the_mean_size": 25.6, "mean_absolute_difference_in_changes_between_members_as_percent_of_their_mean_size": null}}}, {"quantity": "the reaction energy, in eV", "methods_and_checks": ["Plane-wave PAW DFT on slabs in VASP 6.6.1, with no zero-point terms. A learned potential proposed the structures, r²SCAN+rVV10 converged them, and any other method is a single point on those. Where 17 saddles from the same search were set against experiments, mostly for small molecules on silicon and metals, r²SCAN+rVV10's energy from the gas was off by 0.38 eV on average (70% of their mean size), and too low in 16. Against seven measured activation energies of eliminations from silanes, halodisilanes and germanes in the gas, r²SCAN+rVV10 with zero-point terms was off by 0.18 eV on average (8%), and missed our mark on the changes between like reactions (0.28 eV off, or about 100% of their mean size). On those molecules ωB97M-V (7%) and CCSD(T) (5%) met our marks. The highest step of one atom's removal didn't predict the measured activation energies of eight whole etches of Si and SiO₂, and missed our mark. Three of those, all by halogens or their atoms, had a stage for which no path to a stable product was found, and the other five were off by 0.8 eV on average (about 80%). These checks, and any counts of repeated searches, are from calculations in our DFT code, another code. The quickest 26 of 28 steps that were searched afresh in both codes had the same sort of outcome, though in one a search found only a part of the path. Their r²SCAN+rVV10 barriers and other energies differed by a mean 0.018 eV (under 2%), and by at most 0.05 eV but for two reaction energies (0.13 and 0.28 eV), whose searches probably found different products. The other 2 weren't compared. RPBE has no dispersion term, so can put a state that dispersion binds, as it does a large adsorbed molecule, far too high. The methods' agreement is therefore also counted without it. A value “on a cluster” is a hybrid's on the slab, corrected to the named method on a cluster that is cut from it, and so isn't independent of that hybrid's."], "members": [{"member": "HCl", "note": "It's to the lowest product found. The path's own is +3.37 eV in r²SCAN+rVV10.", "r²SCAN+rVV10": 3.3, "HSE06-D3(BJ)": 3.36, "rev-vdW-DF2": 3.27, "RPBE": 3.85}, {"member": "HF", "r²SCAN+rVV10": 3.33, "CCSD(T) on a cluster": 3.51, "HSE06-D3(BJ)": 3.46, "rev-vdW-DF2": 3.37, "RPBE": 3.86, "ωB97M-V on a cluster": 3.43}, {"member": "H₂O", "r²SCAN+rVV10": 3.49, "CCSD(T) on a cluster": 3.61, "HSE06-D3(BJ)": 3.58, "rev-vdW-DF2": 3.5, "RPBE": 4.1, "ωB97M-V on a cluster": 3.59}], "agreement": {"margin": 0.03, "all methods but RPBE and CCSD(T) on a cluster and ωB97M-V on a cluster": {"on_each_member's_sign": {"agree": 3, "disagree": 0}, "on_each_pair's_order": {"agree": 2, "disagree": 0, "too_close_to_tell": 1}}, "all methods": {"on_each_member's_sign": {"agree": 3, "disagree": 0}, "on_each_pair's_order": {"agree": 2, "disagree": 0, "too_close_to_tell": 1}}, "HSE06-D3(BJ) against r²SCAN+rVV10": {"on_each_member's_sign": {"agree": 3, "disagree": 0}, "on_each_pair's_order": {"agree": 2, "disagree": 0, "too_close_to_tell": 1}, "mean_difference": 0.0933, "mean_absolute_difference_as_percent_of_the_mean_size": 2.8, "mean_absolute_difference_in_changes_between_members_as_percent_of_their_mean_size": 36.8}, "rev-vdW-DF2 against r²SCAN+rVV10": {"on_each_member's_sign": {"agree": 3, "disagree": 0}, "on_each_pair's_order": {"agree": 2, "disagree": 0, "too_close_to_tell": 1}, "mean_difference": 0.00667, "mean_absolute_difference_as_percent_of_the_mean_size": 0.8, "mean_absolute_difference_in_changes_between_members_as_percent_of_their_mean_size": 36.8}, "RPBE against r²SCAN+rVV10": {"on_each_member's_sign": {"agree": 3, "disagree": 0}, "on_each_pair's_order": {"agree": 2, "disagree": 0, "too_close_to_tell": 1}, "mean_difference": 0.563, "mean_absolute_difference_as_percent_of_the_mean_size": 16.7, "mean_absolute_difference_in_changes_between_members_as_percent_of_their_mean_size": 42.1}, "CCSD(T) on a cluster against r²SCAN+rVV10": {"on_each_member's_sign": {"agree": 2, "disagree": 0}, "on_each_pair's_order": {"agree": 1, "disagree": 0}, "mean_difference": 0.15, "mean_absolute_difference_as_percent_of_the_mean_size": 4.4, "mean_absolute_difference_in_changes_between_members_as_percent_of_their_mean_size": 37.5}, "ωB97M-V on a cluster against r²SCAN+rVV10": {"on_each_member's_sign": {"agree": 2, "disagree": 0}, "on_each_pair's_order": {"agree": 1, "disagree": 0}, "mean_difference": 0.1, "mean_absolute_difference_as_percent_of_the_mean_size": 2.9, "mean_absolute_difference_in_changes_between_members_as_percent_of_their_mean_size": 0.0}}}]}